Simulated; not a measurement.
{"series": "The I1 stacking fault on (0 0 0 1) in hcp Os, by normal strain", "what_changes": "the normal strain", "about": "These values are gathered from the members' own records, and the series may have further members that aren't given here. A pair of members is compared in the methods that have both. The methods disagree on it if two put it in opposite orders, each by more than any stated margin, and it's otherwise too close to tell if one is within that margin. Signs are counted likewise. A percentage is null where the mean size is within the margin. Agreement between methods doesn't show that they're right.", "quantities": [{"quantity": "the fault's energy, in mJ/m²", "methods_and_checks": [{"for": ["−3% of normal strain", "+3% of normal strain"], "about": "r²SCAN relaxed a member in the DFT code, with plane waves and PAW, and any other functional is a single point on that structure, scaled to its own volume but for HSE06 and TASK. The strain lies along the normal, with the plane's lattice held. Every functional's energy is at r²SCAN's constant normal stress, and counts the work done against that, which is most of the strain's effect, so their agreement on it says little. Against measured intrinsic faults in eight fcc metals, three of them from compilations, the median error was 7% (11 mJ/m²) in r²SCAN, 9% in PBEsol and 21% in RPBE. Other stackings weren't checked, nor any hcp metal but Co. The effect of strain or of carriers hasn't been checked against measurements."}, {"for": ["none"], "about": "r²SCAN relaxed a member in the DFT code, with plane waves and PAW, and any other functional is a single point on that structure, scaled to its own volume but for HSE06 and TASK. Against measured intrinsic faults in eight fcc metals, three of them from compilations, the median error was 7% (11 mJ/m²) in r²SCAN, 9% in PBEsol and 21% in RPBE. Other stackings weren't checked, nor any hcp metal but Co."}], "members": [{"member": "−3% of normal strain", "r2SCAN": 543.0, "PBEsol": 521.0, "RPBE": 495.0, "LDA": 527.0}, {"member": "none", "r2SCAN": 426.0, "PBEsol": 410.0, "RPBE": 379.0, "LDA": 417.0}, {"member": "+3% of normal strain", "r2SCAN": 329.0, "PBEsol": 318.0, "RPBE": 282.0, "LDA": 327.0}], "agreement": {"margin": 2.0, "all methods": {"on_each_member's_sign": {"agree": 3, "disagree": 0}, "on_each_pair's_order": {"agree": 3, "disagree": 0}}, "PBEsol against r2SCAN": {"on_each_member's_sign": {"agree": 3, "disagree": 0}, "on_each_pair's_order": {"agree": 3, "disagree": 0}, "mean_difference": -16.3, "mean_absolute_difference_as_percent_of_the_mean_size": 3.8, "mean_absolute_difference_in_changes_between_members_as_percent_of_their_mean_size": 5.1}, "RPBE against r2SCAN": {"on_each_member's_sign": {"agree": 3, "disagree": 0}, "on_each_pair's_order": {"agree": 3, "disagree": 0}, "mean_difference": -47.3, "mean_absolute_difference_as_percent_of_the_mean_size": 10.9, "mean_absolute_difference_in_changes_between_members_as_percent_of_their_mean_size": 0.5}, "LDA against r2SCAN": {"on_each_member's_sign": {"agree": 3, "disagree": 0}, "on_each_pair's_order": {"agree": 3, "disagree": 0}, "mean_difference": -9.0, "mean_absolute_difference_as_percent_of_the_mean_size": 2.1, "mean_absolute_difference_in_changes_between_members_as_percent_of_their_mean_size": 6.5}}}]}